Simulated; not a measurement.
{"formula": "WB2", "space_group": "P6_3/mmc", "property": "relaxed structure and ground state", "method": {"name": "PBE", "program": "dft", "in_general": "The crystal is relaxed with density functional theory in a plane-wave PAW code, using PBE, a GGA functional, with spin. DFT starts from a learned potential's guess (PET-MAD or PET-OMat) where that lies near the starting structure, and from the starting structure too where the guess goes far. A few collinear magnetic orders are tried wherever a moment survives, and the relaxation keeps the starting symmetry unless such an order lowers it. All this is at 0 K, for perfectly ordered crystals, without zero-point energy, spin–orbit coupling, a Hubbard U or long-range dispersion forces.", "caveats": ["This compound was long called W₂B₅, but is now known to be W₂B₄."]}, "structure": {"cell": {"a": 3.017, "c": 14.06}, "sites": [["W", "4f", "1/3", "2/3", 0.6351], ["B", "2b", 0, 0, 0.25], ["B", "2c", "1/3", "2/3", 0.25], ["B", "4f", "1/3", "2/3", 0.023]], "relaxed_in": "PBE", "starting_structure": "a calculated one from the Materials Project", "before_relaxation": {"space_group": "P6_3/mmc", "cell": {"a": 3.015, "c": 13.957}, "sites": [["W", "4f", "1/3", "2/3", 0.6356], ["B", "2b", 0, 0, 0.25], ["B", "2c", "1/3", "2/3", 0.25], ["B", "4f", "1/3", "2/3", 0.0233]]}}, "values": {"volume_Å3_per_atom": 9.24, "density_g_per_cm3": 12.31, "formation_energy_eV_per_atom": -0.337, "band_gap_eV": 0.0, "magnetic_order": "none"}, "measured": ["Measured at an unlisted temperature: a = 2.983 Å and c = 13.879 Å (Arkiv foer Kemi 30, 115, 1969; COD 1510852). The relaxed volume is 3.6% larger. In the measured cell, the relaxed fractional coordinates put every atom within 0.04 Å of its measured place."], "notes_on_the_results": {"notes": ["Relaxed WB₂: space group P6_3/mmc, 12 atoms in the primitive cell, 9.24 Å³ per atom, 12.31 g/cm³", "Neighbours: W has 10 B (1 at 2.22, 3 at 2.35 and 6 at 2.38 Å) and 7 W (6 at 3.02 and 1 at 3.23 Å). B1 has 3 B at 1.74 Å and 6 W at 2.38 Å. B2 has 3 B at 1.74 Å and 6 W at 2.38 Å. B3 has 3 B at 1.86 Å and 4 W (1 at 2.22 and 3 at 2.35 Å).", "Formation energy: −0.337 eV per atom, from bcc W (space group Im-3m) and α-rhombohedral B (space group R-3m).", "Magnetism: no moments. No lower state came from starting with parallel spins.", "Band gap (PBE): none, so it is a metal. The density of states at the Fermi level, averaged over about 0.1 eV, is 0.27 per eV per atom."]}, "run_times": {"this_calculation": ["The learned potential PET-MAD, first guess at the structure, which DFT may not use (12 atoms): 14 s on 4 vCPUs (Intel Xeon).", "PBE single point, 5 runs (12 atoms): from 3 s (432 k-points, light settings) to 6 s (1,024 k-points) on 4 vCPUs (AMD EPYC), summing to 22 s.", "PBE relaxation (12 atoms, 432 k-points, 6 steps): 5 s on 4 vCPUs (AMD EPYC).", "PBE relaxation (12 atoms, 1,024 k-points, 7 steps): 10 s on 16 vCPUs (AMD EPYC).", "PBE single point with band energies (12 atoms, 507 k-points, bands at 174 k-points): 8 s on 4 vCPUs (AMD EPYC).", "Together these used 5.9 vCPU-minutes."]}}